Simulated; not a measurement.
{"formula": "LiBH4", "space_group": "Pnma", "property": "vacancy", "of": {"defect": "Li vacancy", "charge": 0}, "method": {"name": "r²SCAN supercell, relaxed in a fixed cell", "program": "dft", "known_error": "In 25 pure metals the vacancy's energy was 0.3 eV from the measured one on average and up to 1.1 eV off, and five vacancies other than O's in compounds with a gap were 0.2 to 1.1 eV too low; no alloy or metallic compound was checked, and of magnetic compounds only two oxides, whose O vacancies were 0.3 and 0.9 eV too high."}, "notes": ["It is in a supercell of 96 atoms that repeats every 9.7 Å.", "In the compound the chemical potential of Li is at most its element's, and wherever it is lower, the vacancy costs less by as much.", "Only the neutral defect was calculated, though in a crystal with a gap a charged one may cost less.", "The remaining notes are on the crystal's structure and ground state.", "The gap in r²SCAN is typically 20 to 30% too narrow, by our tests."], "structure": {"cell": {"a": 7.189, "b": 4.369, "c": 6.548}, "sites": [["Li", "4c", 0.1563, 0.25, 0.1138], ["B", "4c", 0.3105, 0.25, 0.4257], ["H", "4c", 0.4038, 0.25, 0.2695], ["H", "4c", 0.4105, 0.25, 0.5757], ["H", "8d", 0.2099, 0.0258, 0.4243]], "relaxed_in": "r²SCAN", "starting_structure": "a calculated one from the Materials Project"}, "values": {"formation_energy_with_its_atom_put_in_its_element_eV": 4.53, "the_same_with_no_atom_moved_eV": 5.65, "element_as": "bcc Li (space group Im-3m)", "change_of_net_moment_muB": 1.0}, "ground_state": {"method": "r²SCAN", "program": "dft", "energy_above_hull_meV_per_atom": 0, "magnetic_order": "none"}, "notes_on_the_results": {"notes": ["Relaxing moves the nearest atoms: 9 H by between 0.78 Å inwards and 0.39 Å outwards; 1 B by 0.05 Å outwards. The distances that shorten by 0.4 Å or more, to under 3.6 Å, are 1 H–H from 2.41 to 0.98 Å, 2 B–H from 3.47 to 2.36 Å, 2 B–H from 3.78 to 3.27 Å, 2 H–H from 2.72 to 2.29 Å, 2 H–H from 2.98 to 2.57 Å, 4 H–H from 3.81 to 2.81 Å and 12 more, which may include new bonds. Further out, 2 H move by 0.9 Å.", "The crystal's gap in r²SCAN is 7.61 eV, and the vacancy leaves 1.0 electrons in it, about 1.4 eV above the valence band, and 1.0 empty states in it, about 3.2 eV above the valence band, and 2.0 empty states in it, about 7.4 eV above the valence band (from 7.1 to 7.6 eV in this cell).", "A learned potential (PET-OMat) gave DFT its first guess, and found no other low minimum by pushing the atoms around this vacancy. From the undistorted crystal, DFT reached the same energy."]}, "run_times": {"this_property": ["The learned potential PET-OMat, relaxations of a supercell with a vacancy (95 atoms, 1 defect position): 2.4 min on 16 vCPUs (AMD EPYC).", "r²SCAN relaxation in a fixed cell, 5 runs (2×2×2 k-mesh): from 16 s (95 atoms, spin-polarised, 4 steps) to 44 s (95 atoms, 19 steps) on 16 vCPUs (Intel Xeon), summing to 2.5 min.", "r²SCAN single point, 6 runs (95 atoms, spin-polarised): from 16 s (2×2×2 k-mesh) to 49 s (16 k-points) on 16 vCPUs (Intel Xeon), summing to 2.6 min.", "r²SCAN single point, 2 runs (24 atoms): 9 s (32 k-points) and 9 s (64 k-points) on 4 vCPUs (Intel Xeon).", "Together these used 2.0 vCPU-hours.", "Its runs, timed or not, include those on the perfect crystal, but not any shared ones behind its element's energy."]}}